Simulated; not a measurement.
{"formula": "CsF", "space_group": "Fm-3m", "property": "the elastic constants, and the bulk, shear and Young's moduli, in a hybrid", "method": {"name": "small strains in a hybrid, starting from the crystal as relaxed in PBE0", "program": "dft", "run_in": "PBE0", "as_run": ["The DFT code strained the relaxed crystal in PBE0. Its stresses are corrected for a coarse k-mesh by runs of r²SCAN."], "in_general": "The crystal is strained slightly along each independent direction, in the hybrid that relaxed it and its own magnetic order. Each cell's atoms are relaxed on a coarse k-mesh, and r²SCAN's change of stress on a fine one corrects for that, except in a magnetic or correlated insulator, or where a strain nearly closes r²SCAN's gap. The moduli are Hill's means at 0 K. The DFT code relaxes the crystal and each strained cell's atoms, and gives the stresses. Our own scripts combine them and fit the constants."}, "notes": ["The DFT code strained the relaxed crystal in PBE0. Its stresses are corrected for a coarse k-mesh by runs of r²SCAN."], "structure": {"cell": {"a": 6.066}, "sites": [["Cs", "4a", 0, 0, 0], ["F", "4b", 0.5, 0.5, 0.5]], "relaxed_in": "PBE0", "starting_structure": "a measured one from the Crystallography Open Database"}, "values": {"bulk_modulus_in_GPa": 22, "shear_modulus_in_GPa": 10, "Young's_modulus_in_GPa": 26}, "notes_on_the_results": {"notes": ["Elastic constants in GPa (atoms relaxed under strains of about 1%): C₁₁ = 40.8, C₁₂ = 13.0, C₄₄ = 8.1.", "A polycrystal, by Hill's mean: bulk modulus 22.3 GPa, shear modulus 10.1 GPa, Young's modulus 26.2 GPa, Poisson's ratio 0.30.", "Held at the hybrid's lattice and not its own, and with its atoms relaxed, r²SCAN gives a bulk modulus of 22.5 GPa and a shear modulus of 10.2 GPa."]}, "run_times": {"this_calculation": ["r²SCAN relaxation in a fixed cell for the elastic constants, 3 runs (2 atoms, 7×7×7 k-mesh, 1 step): 1 to 2 s each on 4 vCPUs (AMD EPYC), summing to 5 s.", "PBE0 relaxation in a fixed cell for the elastic constants, 2 runs (2 atoms, 4×4×4 k-mesh, 1 step): 3 s each on 16 vCPUs (AMD EPYC).", "r²SCAN single point for the elastic constants, 4 runs (2 atoms): from 1 s (4×4×4 k-mesh) to 2 s (7×7×7 k-mesh) on 4 vCPUs (AMD EPYC), summing to 6 s.", "Together these used 2.3 vCPU-minutes."]}}